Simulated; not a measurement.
{"material": "amorphous Ge₃₇Sn₁₃Te₂₉Se₂₁", "nominal_atomic_percent": {"Ge": 37.0, "Se": 21.0, "Sn": 13.0, "Te": 29.0}, "how_its_cells_were_made": "A learned potential (a NEP) cooled 6 melts of about 100 atoms (starting temperature 1200 K) at 0.7 to 2.1 K/ps, under 0.3 GPa, and another, PET-MAD, annealed them. VASP, in r²SCAN+rVV10 without spin, then relaxed each glass's atoms and volume at 0 K. The melts were cooled under a load, which was chosen to bring six trial glasses near their measured densities. So fast a quench leaves more disorder than a real glass has, and the composition may really crystallise or unmix.", "cell": "Number 1 of 6. One cell's values scatter about the glass's.", "atoms_in_the_cell": {"Ge": 37, "Se": 21, "Sn": 13, "Te": 29}, "structure": {"method": "A learned potential's quench, last relaxed in r²SCAN+rVV10 by our DFT code.", "cubic_cell_side_angstrom": 14.285, "positions_angstrom": {"Ge": [[9.52, 1.39, 7.3], [13.72, 5.82, 5.46], [6.86, 3.14, 11.99], [2.51, 6.12, 2.65], [13.55, 3.69, 0.41], [10.94, 2.91, 8.86], [13.48, 5.79, 11.63], [9.92, 4.86, 3.91], [2.87, 0.04, 8.69], [4.97, 9.56, 0.97], [1.05, 0.59, 0.36], [6.9, 13.8, 10.2], [1.38, 12.36, 0.59], [0.17, 4.7, 9.5], [1.44, 6.92, 0.47], [7.26, 11.59, 1.4], [0.76, 8.46, 7.84], [4.49, 6.07, 9.93], [0.94, 10.3, 13.52], [6.4, 7.66, 4.68], [8.42, 6.0, 10.23], [9.09, 0.2, 9.42], [11.68, 9.14, 6.4], [9.08, 9.0, 3.45], [8.44, 8.46, 10.39], [8.08, 9.05, 7.96], [1.5, 13.59, 3.78], [6.08, 4.06, 3.08], [1.86, 5.03, 4.93], [7.12, 1.67, 3.45], [8.69, 11.43, 7.54], [10.99, 11.41, 1.04], [1.79, 1.71, 7.02], [3.59, 11.61, 1.72], [1.9, 13.45, 10.78], [8.9, 12.71, 5.28], [14.25, 10.22, 11.21]], "Se": [[14.11, 12.4, 10.26], [12.22, 3.82, 12.43], [13.37, 2.52, 8.98], [8.37, 5.26, 12.53], [12.64, 7.77, 4.46], [11.34, 12.5, 13.06], [9.25, 13.13, 1.87], [4.78, 4.64, 12.0], [3.0, 11.62, 4.15], [3.13, 12.18, 7.66], [13.5, 6.55, 7.82], [9.49, 2.43, 3.24], [6.16, 8.46, 11.26], [6.52, 12.06, 8.63], [3.34, 11.93, 11.89], [10.85, 14.15, 6.12], [9.91, 1.9, 10.87], [7.1, 10.51, 3.64], [1.57, 8.72, 10.09], [6.67, 2.24, 0.08], [5.31, 13.35, 1.86]], "Sn": [[12.84, 1.25, 11.73], [11.34, 7.33, 13.43], [9.63, 10.74, 11.84], [9.4, 0.11, 13.73], [6.1, 6.65, 13.39], [8.03, 4.7, 6.34], [5.08, 12.76, 5.78], [4.93, 0.29, 13.65], [0.83, 9.45, 4.26], [12.65, 1.42, 4.15], [2.93, 1.43, 2.47], [4.25, 10.37, 9.64], [9.46, 3.54, 0.72]], "Te": [[10.5, 12.28, 9.3], [4.97, 1.23, 9.97], [14.06, 10.65, 6.86], [11.93, 9.08, 10.84], [11.93, 3.87, 5.74], [11.69, 5.31, 1.72], [0.11, 14.01, 5.99], [9.33, 9.2, 0.31], [13.65, 8.6, 0.67], [7.78, 5.76, 2.01], [10.71, 5.47, 9.15], [5.62, 8.87, 7.08], [12.67, 1.07, 0.56], [2.6, 4.2, 8.75], [5.29, 5.18, 5.35], [6.63, 4.59, 8.93], [2.55, 7.84, 6.17], [3.06, 8.66, 13.5], [1.57, 1.44, 12.12], [13.9, 12.13, 2.54], [4.03, 4.35, 1.39], [7.06, 12.72, 12.59], [4.08, 8.19, 3.09], [1.49, 5.14, 12.87], [3.95, 1.27, 5.4], [0.69, 3.1, 3.23], [9.17, 7.56, 6.11], [7.13, 1.7, 6.28], [10.86, 10.93, 4.47]]}}, "density": {"method": "The volume that VASP's r²SCAN+rVV10 gave after the learned potential's quench.", "known_error": "It was about 4% under the measured density in 32 chalcogenide glasses and films.", "g_per_cm3": 5.46}, "thermal_conductivity": {"method": "Calculated by the harmonic theory of Allen and Feldman, in r²SCAN+rVV10 without spin, by our plane-wave PAW DFT code. That relaxed the cell's atoms again at its volume, to 0.003 eV/Å, and found its force constants by perturbation theory, at 300 eV and Γ. They were interpolated to 4×4×4 wavevectors. The long-ranged forces of the Born charges are left out in this cell, where the filled and empty levels at that k-point, which may be a defect's, lie within 0.5 eV, and the levels there are smeared by 0.05 eV. A mode's diffusivity sums its couplings to the others by the heat flux, and we gave that sum's delta function a Gaussian's standard deviation of 0.34 meV, which is four spacings of the lower half of the modes. The modes have Bose–Einstein statistics, and the structure is frozen at every temperature. Anharmonicity, the long free paths of sound waves, any electrons' heat and a film's interfaces are left out.", "known_error": "It usually reads low, and it failed its check on changes. For about 35 chalcogenide glasses and films at room temperature, it gave a median of about 0.75 of the measured value, and 0.6 to 1.15 for eight in ten. Most bulk selenides read about 0.7, as did Ge₂Sb₂Te₅, the best-measured film, while one laboratory's films and two Te-rich glasses mostly read high. It followed the changes among bulk Ge–Ga–Se glasses, but among like tellurides it did worse than assuming none. Other temperatures are unchecked, and many such glasses soften or crystallise below 600 K.", "at_300_k_w_per_m_k": 0.175, "along_x_y_and_z_at_300_k_w_per_m_k": [0.176, 0.17, 0.179], "by_temperature_w_per_m_k": {"100 K": 0.16, "150 K": 0.169, "200 K": 0.172, "250 K": 0.174, "300 K": 0.175, "400 K": 0.176, "500 K": 0.176, "600 K": 0.176}}, "notes_on_the_results": {"remarks": ["1 of the 6 melts showed Bragg peaks at first, and ended amorphous only when cooled again, faster."]}, "run_times": ["r²SCAN+rVV10 relaxation, perturbation theory and Allen–Feldman sums in our DFT code (100 atoms): 905 s on 16 vCPUs (AMD EPYC)."]}